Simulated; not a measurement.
{"formula": "Ti4ZnInC2", "space_group": "P-6m2", "property": "optical response and colour of a metal", "method": {"name": "r²SCAN", "program": "dft", "known_error": "In our tests on 21 metals, its reflectance near 633 nm missed the measured one by 4 percentage points in the median, but by 19 to 28 in copper, TiN and AuAl₂, and in an earlier test by 38 in VN."}, "notes": ["The spectrum is that of independent particles, without local fields or spin–orbit coupling. The free electrons' damping isn't calculated, but taken as 0.1 eV. The transitions between bands are smeared by 0.1 eV, and their lifetimes, which would smooth peaks and dips, are left out.", "A reflectance is a flat surface's at normal incidence, and the colour is that of its mirror reflection in daylight. They and ε are means over polarisations. The film is free-standing and has that mean ε, and the sunlight is AM1.5G. The sphere is far smaller than the wavelength, and a value for a range is a mean over photon energy. The dip is the lowest clear local minimum from 390 to 750 nm, and its place is only rough.", "The lowest plasmon is taken as the first energy at which ε₁ rises through zero with an ε₂ under 2, or under 5 if that zero is sharp. The strongest peak of energy loss can lie far higher. Over 8 eV ε₁ often grazes zero, so the plasmon can be many eV wide, and another zero could have counted. Its energy hasn't been tested against measurement."], "structure": {"cell": {"a": 3.09, "c": 13.902}, "sites": [["Ti", "2g", 0, 0, 0.3247], ["Ti", "2h", "1/3", "2/3", 0.1617], ["Zn", "1a", 0, 0, 0], ["In", "1d", "1/3", "2/3", 0.5], ["C", "2i", "2/3", "1/3", 0.2441]], "relaxed_in": "r²SCAN", "starting_structure": "a calculated one from the Open Quantum Materials Database"}, "values": {"unscreened_plasma_energy_of_free_electrons_eV": 3.87, "least_unscreened_plasma_energy_over_polarisations_eV": 1.6, "polarisation_of_plasmon_and_onset": "across c", "lowest_plasmon_eV": 15.24, "interband_onset_eV": null, "reflectance_percent": {"450 nm": 47, "550 nm": 46, "633 nm": 44, "650 nm": 43}, "permittivity_at_633_nm": {"ε1": 7.1, "ε2": 15}, "dip_in_reflectance": {"wavelength_nm": 690, "reflectance_percent": 41}, "interband_ε2": {"0.5 eV": 31, "0.75 eV": 34, "1 eV": 24, "1.25 eV": 21, "1.5 eV": 20, "2 eV": 16, "3 eV": 14, "5 eV": 11}, "colour_CIELAB": {"L*": 73, "a*": -1, "b*": -1, "C*": 2}, "sunlight_absorbed_by_an_opaque_piece_percent": 48, "daylight_through_a_10_nm_film_percent": 27, "width_of_hyperbolic_range_eV": 0.0, "absorption_of_a_small_sphere_in_water_um2_per_um3": {"400 to 700 nm": 14, "700 to 1350 nm": 6.8}, "mean_interband_ε2_from_800_to_2500_nm": 27}, "ground_state": {"method": "r²SCAN", "program": "dft", "energy_above_hull_meV_per_atom": 39, "magnetic_order": "none"}, "notes_on_the_results": {"notes": ["The free electrons' plasma energy is 3.87 eV (4.6 across c and 1.6 along c). The plasmon is given for light polarised across c, where the crystal conducts best. That polarisation's ε₁ first rises through zero at 1.66 eV, but with an ε₂ of 12 that is too damped to count as a plasmon. The lowest zero that is sharp, or has little loss, is the plasmon at 15.24 eV.", "Up to 8 eV, the mean ε₂ of the transitions between bands has a local peak of 17 at 2.5 eV. For light polarised across c, the ε₂ of the transitions between bands is already over 1 at 0.3 eV, the lowest energy that is looked at, so no onset is given. A clear window, in which it stays under 1 just above the plasmon, is looked for only where the plasmon lies under 5 eV.", "At 633 nm, depending on the polarisation, it reflects 46% across c and 41% along c, a contrast of 4 points by the unrounded values.", "Between 0.5 and 5 eV, a small sphere of it in water absorbs with its most prominent peak at 1.68 eV, where its cross-section for each volume is 12 μm² per μm³ and ε is 0.77 + 12i for the polarisation that absorbs most. By 5 eV that cross-section has risen further, to 48. The sphere's plasmon needs ε₁ near −3.5 and a small ε₂.", "From 3.74 eV to 5.24 eV, ε₁ is negative for one polarisation and positive for another, and that is the widest of several such stretches. But to count as hyperbolic it has to be larger in size than ε₂ in both, and no such range is 0.05 eV wide. Within that stretch it comes nearest at 4.60 eV, where ε is −3.5 + 10i across c and 6.4 + 15i along c."]}, "run_times": {"this_property": ["r²SCAN single point with independent-particle optics (8 atoms, 784 k-points, 98 bands, k·p interpolation between the k-points): 78 s on 4 vCPUs (AMD EPYC)."]}}